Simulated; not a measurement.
{"formula": "La4Co3CrO12", "space_group": "P-1", "property": "refractive index and optical absorption", "method": {"name": "r²SCAN+U by independent particles, moved to HSE06's gap, without excitons, local fields, phonons or spin–orbit coupling", "program": "dft", "known_error": "In our test on pyrite, in which so large a shift was set by d levels, this method put the edge of absorption over 1 eV too high."}, "notes": ["The onsets share the error of HSE06's gap. In our tests on 44 magnetic insulators of 3d metals, HSE06 missed the measured gap, mostly an edge of absorption, by 0.7 eV on average, and was usually too wide.", "The remaining notes are on the crystal's structure and ground state.", "In our tests on oxides, the gap in r²SCAN with a U missed measured ones by 0.5 eV on average, and was about as often too wide as too narrow.", "r²SCAN+U can choose the wrong magnetic order, or give one to a crystal that really has none."], "caution": "Some of these results are doubtful; see the notes after them.", "structure": {"cell": {"a": 5.409, "b": 5.462, "c": 7.669, "alpha": 89.95, "beta": 89.92, "gamma": 89.97}, "sites": [["La", "2i", -0.0155, 0.4957, 0.2477], ["La", "2i", 0.5169, -0.0026, 0.7518], ["Co", "1a", 0, 0, 0], ["Co", "1b", 0, 0, 0.5], ["Co", "1e", 0.5, 0.5, 0], ["Cr", "1h", 0.5, 0.5, 0.5], ["O", "2i", 0.0061, 0.9372, 0.2488], ["O", "2i", 0.2226, 0.271, 0.4677], ["O", "2i", 0.2671, 0.7674, 0.9659], ["O", "2i", 0.272, 0.7778, 0.5328], ["O", "2i", 0.2326, 0.267, 0.033], ["O", "2i", 0.5033, 0.5603, 0.2463]], "relaxed_in": "r²SCAN+U (U = 2.3 eV on Co and 1 eV on Cr)", "starting_structure": "a guess, made by putting other elements into another crystal's structure, and relaxing or resizing it with learned potentials"}, "values": {"refractive_index_at_long_wavelengths": 2.35, "electronic_permittivity": 5.54, "refractive_index_at_589_nm": 2.48, "refractive_index_at_589_nm_by_polarisation": {"at 22° from c": 2.46, "at 22° from a": 2.47, "nearly perpendicular to the ac plane": 2.5}, "birefringence_at_long_wavelengths": 0.034, "birefringence_at_589_nm": 0.041, "abbe_number": null, "onset_of_direct_absorption_at_1_per_μm_eV": 2.82, "onset_above_band_gap_eV": 0.56, "onset_of_direct_absorption_at_10_per_μm_eV": 3.49, "direct_absorption_at_589_nm_per_μm": 0, "efficiency_of_an_ideal_solar_cell_0.5_μm_thick_by_direct_absorption_percent": 6.5}, "ground_state": {"method": "r²SCAN+U", "program": "dft", "energy_above_hull_meV_per_atom": 0, "magnetic_order": "ferromagnetic"}, "notes_on_the_results": {"notes": ["The shift to HSE06's gap, of 1.26 eV, is probably set by d or f levels. It would then be false for the other transitions, and this spectrum far from the real one.", "Every transition is moved up by 1.26 eV, which makes the least direct gap 2.42 eV, as in HSE06. The band gap in HSE06 is 2.26 eV, and without phonons nothing is absorbed between the two. The calculated cell is nearly 2 copies of a smaller one, whose bands it folds together, so the least direct gap here may be an indirect gap of that smaller cell.", "The transition across r²SCAN+U's least direct gap, at Γ in this cell's folded zone, is forbidden or nearly so: its Kane energy 2|p|²/m is under 0.01 eV. The first transition at that point whose mean Kane energy is 1 eV or more lies 1.19 eV higher.", "Direct absorption that is under 1 per μm, but can still matter in a thick piece, begins at the least direct gap of 2.42 eV.", "Some polarisation reaches 1 per μm at 2.77 eV, and at 2.88 eV all of them do, a spread of 0.11 eV. The first polarisation lies at 47° from a and the last at 39° from b, 88° apart.", "Up to 9 eV, the mean ε₂, smoothed by 0.1 eV, has peaks of 5.0 at 4.3 eV and 7.1 at 7.3 eV.", "The mean index rises by 0.1234 from 656 to 486 nm, for an Abbe number of 12.0, which doesn't count, since the crystal absorbs at or near those wavelengths.", "Sunlight (AM1.5G) offers 9.6 mA/cm² above the band gap of 2.26 eV, of which a film 500 nm thick on a mirror, with no reflection at its front, absorbs 3.6 by direct transitions. With only the radiative loss of a perfect absorber with that gap, a film's efficiency would be 6.5%. That is as uncertain as the absorption near the edge.", "The shift exceeds the gap that it corrects, so the strength of the absorption near the edge is uncertain. Where that absorption is strong, the index is uncertain too, even at long wavelengths. In a magnet one shift for all transitions is crude, and those within an ion's own shell, which colour many such crystals, are missing. r²SCAN+U misplaces the f levels of La, so the transitions from or to them are unreliable.", "If this gap lies between the filled and the empty d levels of Co, HSE06 may overstate it, since in pyrite it sets such levels over 1 eV farther apart than GW does (Zhang and Jiang, 2021, Front. Chem. 9, 747972). The onsets would then be too high, and the index too low."]}, "run_times": {"this_property": ["HSE06 single point with band energies (20 atoms, 32 k-points, bands at 2 k-points, spin-polarised): 4.0 min on 16 vCPUs (AMD EPYC).", "r²SCAN+U single point with independent-particle optics (20 atoms, 180 k-points, 213 bands, k·p interpolation between the k-points, spin-polarised): 3.0 min on 16 vCPUs (AMD EPYC).", "r²SCAN+U single point with independent-particle optics (20 atoms, 180 k-points, 1 k-point for the optics, 93 empty bands, spin-polarised): 4.1 min on 16 vCPUs (Intel Xeon).", "Together these used 3.0 vCPU-hours."]}}